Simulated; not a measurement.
{"film": "amorphous Hf₂Si₂O₅N₂", "guest": "La", "charge": "+3", "method": "Plane-wave PAW DFT in our DFT code, at Γ, in fixed periodic cells with one added atom of the guest. Many starts were proposed by a learned potential, and r²SCAN found every structure here, with a cutoff of 330 eV, coarse grids and a held total spin. Energies are single points at those structures, with a free spin and the program's search for lower electronic states, in r²SCAN, r²SCAN+rVV10 and PBEsol at 570 eV, and in HSE06 and DD-PBE0 at 510 eV. (The cutoffs are smooth, and the program's warnings quote their upper ends, 10% higher.) Another method may prefer another site, spin or path than r²SCAN's. DD-PBE0 is PBE0 with 1/ε∞ of exact exchange, here 0.27. A full shell with a wide gap was tested for a magnetic state only in r²SCAN. There is no spin–orbit coupling, and no thermal or zero-point term. A cell's highest filled and lowest empty Kohn–Sham levels are given where they lie at the guest, shifted for its images, which can put them outside the gap.", "cells": "The film is modelled by 6 periodic cells, with no surface, which were chosen from 12 for a low energy, a wide gap and few dangling bonds. First the learned potential PET-MAD-S 1.6 quenched them from the melt at a median rate of about 70 K/ps, with springs to keep hot anions from pairing. r²SCAN, in an earlier build of our DFT code, then aged each by keeping whichever of over 100 local disturbances lowered it, and r²SCAN+rVV10 relaxed it to zero stress. This record uses 2 of them.", "check_against_measurements": "This film and charge haven't been checked. In the method's main check, which it missed, singly charged ions' barriers in SiO₂ and As₂Se₃ were about a quarter too low. Six looser comparisons were from 56% too low to 31% too high, and four disputed or doubtful measurements were missed by factors of 2 to 9.", "known_errors": "Cells' barriers scatter by a median 21% of their mean. A missed chain leaves a barrier too high, and a missed site too low. Searched twice as hard from another seed, 11 barriers under 2.8 eV moved by a mean of 7% (37% at worst). Higher ones are usually too high: 11 moved by a mean of 12% (39% at worst), mostly downwards. The RPA, at r²SCAN's structures, differed from 113 full shells' barriers by a mean of 4%, and VASP's r²SCAN from 14 barriers by 1%. In cells four times as large, 9 barriers at charge +1 moved by a mean of 1.4%, and 3 other saddles weren't found again. Real films have rarer and deeper traps, and other defects, than a few small cells do.", "film_alone": {"atoms_in_a_cell": {"Hf": 20, "N": 20, "O": 50, "Si": 20}, "density_g_per_cm3": 6.31, "r²SCAN_permittivity_at_Γ_as_a_median_of_three_cells": {"static": 11.9, "optical": 3.76}, "gap_at_Γ_eV": {"r²SCAN": 3.48, "r²SCAN+rVV10": 3.44, "PBEsol": 3.03, "HSE06": 4.38, "DD-PBE0": 5.3}}, "definitions": "A cell's barrier is the highest top on the lowest chain of hops found that takes the guest from its lowest site to a site at least 10 Å away, and counts from the lowest site. The search, in r²SCAN, pulled the guest from the low sites in many directions, ran elastic bands between some of them, converged the saddles that mattered, and relaxed to both sides of each. The other methods were run only at the first site and r²SCAN's one or two highest tops, so they can miss their own highest. It's that atom's own barrier, with no field and no other defect. The charge is the whole cell's, and the barrier has no correction for its images. The film's strain energy is that of its atoms as they stand, with the guest taken away, over the untouched film. Its lasting change compares the last site with the first, each emptied and relaxed. Two of the film's atoms count as bonded up to 0.33 Å over their covalent radii's sum, unless both are Si, Ge, B or P and they share two or more N, O or C neighbours. A bond is listed as broken or made only if their distance also changes by over 0.5 Å, and a metal's contacts with metals, Si or Ge aren't listed.", "this_charge's_mean_energy_over_the_stablest_at_mid-gap_eV": {"r²SCAN": 0.0, "HSE06": 0.0}, "mean_barrier_eV": {"r²SCAN": 3.21, "r²SCAN+rVV10": 3.23, "PBEsol": 2.93, "HSE06": 3.15, "DD-PBE0": 3.19}, "methods_spread_percent_of_r²SCAN's": 9, "methods_agree_on_the_cells'_order": true, "rates": {"about": "log₁₀ of the rate a second of such a move, from each method's mean barrier, with an assumed prefactor of 10¹³ a second, no field, and the film and the charge unchanged. An error of 0.2 eV is 1.5 powers of ten at 400 °C.", "100 °C": {"r²SCAN": -30.4, "r²SCAN+rVV10": -30.6, "PBEsol": -26.6, "HSE06": -29.5, "DD-PBE0": -30.1, "r²SCAN's_slowest_and_fastest_cells": [-35.5, -25.1]}, "400 °C": {"r²SCAN": -11.0, "r²SCAN+rVV10": -11.2, "PBEsol": -8.9, "HSE06": -10.6, "DD-PBE0": -10.9, "r²SCAN's_slowest_and_fastest_cells": [-13.9, -8.1]}}, "by_cell": {"cell 1": {"search": "3 paths that a learned potential proposed, 220 pulls and 14 bands met 105 sites and 19 converged saddles, in 8,842 force calls, of which the last 4,773 gained little or nothing.", "barrier_eV": {"r²SCAN": 3.59, "r²SCAN+rVV10": 3.62, "PBEsol": 3.12, "HSE06": 3.38, "DD-PBE0": 3.41}, "r²SCAN": {"lowest_site": {"film's_bonds_changed": {"broken": {"Hf–O": 12, "Hf–N": 2}, "made": {"Hf–O": 8, "Hf–N": 5}}, "neighbours_Å": "O 2.36, O 2.37, O 2.38, O 2.46, O 2.51, O 2.80, O 3.10, O 3.23", "guest's_Bader_charge_e": 2.26, "cell's_moment_μB": 0, "film's_strain_energy_eV": 3.31, "atoms_within_3.6_Å_of_the_guest_xyz": "O -1.58 1.74 0.24; O 0.83 -0.70 -2.11; O 0.49 -0.15 2.32; O -1.98 -0.85 1.19; O 0.74 -2.32 0.63; O 1.03 2.35 1.11; O 0.07 1.82 -2.51; O -2.14 0.60 -2.35; Si 0.93 0.54 -3.16; Hf -0.52 3.47 0.17; Hf 0.78 1.74 3.04"}, "highest_top": {"distance_from_the_lowest_site_Å": 9.6, "film's_bonds_changed_since_then": {"broken": {"Hf–O": 5, "Hf–N": 4, "Si–N": 1}, "made": {"Hf–O": 10, "Hf–N": 2, "Si–N": 1, "Si–O": 1}}, "neighbours_Å": "N 2.21, O 2.23, N 2.49, O 2.51, O 2.58, O 3.01, O 3.29", "guest's_Bader_charge_e": 2.1, "cell's_moment_μB": 0, "film's_strain_energy_eV": 4.92, "atoms_within_3.6_Å_of_the_guest_xyz": "N 1.67 -1.42 0.24; O -1.48 -0.73 1.50; N -1.55 1.86 0.56; O 1.90 0.48 -1.56; O -1.06 1.19 -2.03; Si -2.55 0.52 1.15; Si 2.27 -1.15 -1.30; Si -1.09 2.49 -0.98; O 0.58 2.74 -1.10; O 1.26 -1.81 -2.41; Si 1.50 1.90 -2.22; O -2.02 -2.50 -0.68; N -3.31 0.03 -0.30; O 1.03 2.64 1.91; Hf 1.05 -3.09 1.06"}, "hops": [{"top_eV": 2.67, "neighbours_at_the_top_Å": "O 2.35, O 2.38, O 2.51, O 2.52, O 2.52, N 2.68, O 2.78, O 2.92", "next_site_eV": 1.55, "neighbours_there_Å": "O 2.29, O 2.30, O 2.34, N 2.52, O 2.57, O 2.73, O 2.97", "guest_moves_Å": 4.4, "film's_largest_move_Å": 3.1, "lesser_sites_passed": 2}, {"top_eV": 2.3, "neighbours_at_the_top_Å": "O 2.22, O 2.27, O 2.39, O 2.43, N 2.56, O 2.72", "next_site_eV": 0.74, "neighbours_there_Å": "O 2.24, O 2.32, O 2.46, O 2.46, N 2.55, O 2.79", "guest_moves_Å": 0.2, "film's_largest_move_Å": 1.8, "lesser_sites_passed": 2}, {"top_eV": 1.73, "neighbours_at_the_top_Å": "O 2.24, O 2.35, O 2.44, O 2.50, N 2.51, O 2.61", "next_site_eV": 0.41, "neighbours_there_Å": "O 2.22, O 2.37, O 2.43, N 2.52, O 2.53, O 2.63", "guest_moves_Å": 0.1, "film's_largest_move_Å": 1.3}, {"top_eV": 1.32, "neighbours_at_the_top_Å": "O 2.29, O 2.31, O 2.51, O 2.56, O 2.76, O 2.76, O 3.21, O 3.32", "next_site_eV": 0.89, "neighbours_there_Å": "O 2.27, O 2.29, O 2.48, O 2.51, O 2.84, O 2.89, O 2.95, O 3.26", "guest_moves_Å": 2.3, "film's_largest_move_Å": 1.7, "lesser_sites_passed": 2}, {"top_eV": 3.38, "neighbours_at_the_top_Å": "O 2.30, O 2.42, O 2.51, O 2.56, O 2.76, O 2.84, O 2.95, O 3.06, N 3.22", "next_site_eV": 0.44, "neighbours_there_Å": "N 2.31, O 2.37, O 2.37, N 2.55, O 2.57, O 2.71, O 2.82", "guest_moves_Å": 2.5, "film's_largest_move_Å": 3.4, "lesser_sites_passed": 3}, {"top_eV": 3.59, "neighbours_at_the_top_Å": "N 2.21, O 2.23, N 2.49, O 2.51, O 2.58, O 3.01, O 3.29", "next_site_eV": 1.64, "neighbours_there_Å": "N 2.38, O 2.41, O 2.42, O 2.42, O 2.62, O 2.63, N 2.74, O 2.92, N 2.96", "guest_moves_Å": 3.0, "film's_largest_move_Å": 1.5, "lesser_sites_passed": 1}], "film's_bonds_changed_at_the_end": {"broken": {"Hf–O": 5, "Hf–N": 3, "Si–N": 1}, "made": {"Hf–O": 10, "Hf–N": 2, "Si–N": 1, "Si–O": 1}}, "lasting_change_in_the_film_eV": 0.04}}, "cell 2": {"search": "4 paths that a learned potential proposed, 384 pulls and 18 bands met 95 sites and 27 converged saddles, in 13,147 force calls, of which the last 4,618 gained little or nothing.", "barrier_eV": {"r²SCAN": 2.82, "r²SCAN+rVV10": 2.84, "PBEsol": 2.75, "HSE06": 2.92, "DD-PBE0": 2.96}, "r²SCAN": {"lowest_site": {"film's_bonds_changed": {"broken": {"Hf–O": 2}, "made": {"Hf–O": 3}}, "neighbours_Å": "O 2.23, O 2.36, O 2.44, O 2.57, O 2.59, N 2.91", "guest's_Bader_charge_e": 2.17, "cell's_moment_μB": 0, "film's_strain_energy_eV": 4.02, "atoms_within_3.6_Å_of_the_guest_xyz": "O 1.87 1.10 -0.54; O -0.64 1.21 1.91; O -0.41 2.38 -0.30; O 1.86 -0.98 1.48; O -2.23 0.78 -1.05; N -0.93 -0.78 -2.64; Si -1.66 2.30 -1.30; O 2.47 -2.03 -1.04; Si -2.66 -0.53 -1.99; O -0.02 -3.13 -1.27; N -2.45 -2.03 -1.18; Hf 1.11 -2.80 1.68; Hf 3.07 -0.27 -1.61; Si -1.16 -2.49 -2.23"}, "highest_top": {"distance_from_the_lowest_site_Å": 6.3, "film's_bonds_changed_since_then": {"broken": {"Hf–N": 3, "Hf–O": 4}, "made": {"Hf–O": 7, "Si–N": 1}}, "neighbours_Å": "O 2.48, N 2.48, O 2.54, N 2.74, O 2.77, O 2.98, O 3.19", "guest's_Bader_charge_e": 2.25, "cell's_moment_μB": 0, "lowest_empty_level": {"over_the_film's_valence_edge_eV": 1.64, "share_on_the_guest": 0.95}, "film's_strain_energy_eV": 4.95, "atoms_within_3.6_Å_of_the_guest_xyz": "O -1.61 -0.70 1.75; N -1.25 1.19 -1.79; O -0.93 -2.28 -0.65; N 1.36 -2.26 0.76; O 1.29 1.47 -1.97; O -2.82 -0.81 -0.53; O 2.88 1.38 -0.06; Si 0.04 1.10 -3.00; Si 0.41 -3.17 -0.35; Si -3.13 -0.68 1.11"}, "hops": [{"top_eV": 2.01, "neighbours_at_the_top_Å": "O 2.44, O 2.45, O 2.51, O 2.53, N 2.58, O 2.96, O 3.16, O 3.26, O 3.26, Hf 3.45", "next_site_eV": 0.55, "neighbours_there_Å": "O 2.32, N 2.48, N 2.50, O 2.63, O 2.66, O 2.71", "guest_moves_Å": 3.8, "film's_largest_move_Å": 2.7, "lesser_sites_passed": 2}, {"top_eV": 2.82, "neighbours_at_the_top_Å": "O 2.48, N 2.48, O 2.54, N 2.74, O 2.77, O 2.98, O 3.19", "next_site_eV": 0.41, "neighbours_there_Å": "O 2.42, N 2.58, O 2.64, N 2.66, N 2.68, N 2.96, N 3.01", "guest_moves_Å": 5.1, "film's_largest_move_Å": 2.6, "lesser_sites_passed": 5}, {"top_eV": 1.07, "neighbours_at_the_top_Å": "N 2.45, O 2.46, N 2.65, O 2.77, N 2.83, N 2.84, N 2.98", "next_site_eV": 0.04, "neighbours_there_Å": "N 2.38, N 2.55, N 2.56, O 2.56, O 2.95, O 3.14", "guest_moves_Å": 1.5, "film's_largest_move_Å": 1.2, "lesser_sites_passed": 1}, {"top_eV": 2.72, "neighbours_at_the_top_Å": "O 2.25, N 2.40, N 2.49, O 2.57, N 2.65, O 2.73", "next_site_eV": 2.22, "neighbours_there_Å": "N 2.28, N 2.51, O 2.53, O 2.61, O 2.70, N 2.74, O 2.86, N 2.87", "guest_moves_Å": 2.2, "film's_largest_move_Å": 2.2, "lesser_sites_passed": 1}, {"top_eV": 2.59, "neighbours_at_the_top_Å": "N 2.26, O 2.56, O 2.58, N 2.64, O 2.71, O 2.73, N 2.81, N 2.84", "next_site_eV": 0.56, "neighbours_there_Å": "N 2.27, O 2.54, O 2.64, O 2.65, N 2.66, N 2.75, O 2.96, N 3.03", "guest_moves_Å": 0.3, "film's_largest_move_Å": 1.3, "lesser_sites_passed": 1}, {"top_eV": 1.82, "neighbours_at_the_top_Å": "O 2.34, O 2.50, N 2.63, O 2.65, O 2.66, N 2.68, O 2.85, O 2.93", "next_site_eV": 1.57, "neighbours_there_Å": "O 2.35, O 2.47, O 2.61, O 2.63, N 2.69, O 2.69, O 2.76, N 2.87", "guest_moves_Å": 1.6, "film's_largest_move_Å": 1.4}], "film's_bonds_changed_at_the_end": {"broken": {"Hf–O": 6, "Si–O": 1}, "made": {"Hf–O": 5, "Si–O": 1}}, "lasting_change_in_the_film_eV": 2.08}}}, "doubts": ["Some of these results are doubtful; see the notes after them."], "notes_on_the_results": {"doubts": ["In cell 2 the guest leaves the film damaged, so a lower way probably exists, which may be a collective one."]}, "run_times": ["further relaxations at one charge, in r²SCAN at the searches' cutoff, in our DFT code, 2 runs (111 atoms): 82 to 112 s each on one H100.", "a stretch of the search for hops, in r²SCAN at the searches' cutoff, in our DFT code, 5 runs (111 atoms): 428 to 646 s each on one H100.", "searches for saddles and their ends with a learned potential, and not DFT, 4 runs (111 atoms): 218 to 412 s each on one shared H100.", "saddles from proposed paths, in r²SCAN at the searches' cutoff, in our DFT code, 2 runs (111 atoms): 99 to 142 s each on one H100.", "bands that could complete a lower chain, in r²SCAN at the searches' cutoff, in our DFT code, 2 runs (111 atoms): 44 to 49 s each on one H100.", "single points in r²SCAN, with the search for lower states, in our DFT code, 8 runs (110 to 111 atoms): 191 to 712 s each on 8 vCPUs (AMD EPYC 9755).", "single points in r²SCAN, then r²SCAN+rVV10, then PBEsol, with the search for lower states, in our DFT code, 5 runs (111 atoms): 151 to 245 s each on 8 vCPUs (AMD EPYC 9755).", "single points in HSE06, then DD-PBE0, with the search for lower states, in our DFT code, 5 runs (111 atoms): 18 to 32 s each on one H100.", "relaxations of the film with the guest taken out, in r²SCAN at the searches' cutoff, in our DFT code, 2 runs (110 atoms): 364 to 488 s each on 4 vCPUs (AMD EPYC 9755)."]}